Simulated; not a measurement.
{"formula": "BaBiCuSe3", "space_group": "P2_1/m", "property": "phonon spectrum", "method": {"name": "harmonic phonons by finite displacements in r²SCAN+rVV10", "program": "The DFT code for the forces and phonopy 4.13 for the interpolation, with our own scripts for the force constants and sums", "known_error": "In our tests of r²SCAN on insulators without moments, the highest optical frequency at Γ, without any longitudinal shift, was typically 1.3% from the measured one (91 crystals) and the entropy at 298 K 1.2% (62), with nine in ten within about 6 and 4%, but one soft polar mode was 30% too low."}, "notes": ["The force constants are from frozen waves at 8 distinct wavevectors, on a superlattice that is at least 8 Å across.", "The LO–TO splitting is from Born charges and ε∞ found by perturbation theory with r²SCAN.", "The optical frequencies at Γ are without the shift of the longitudinal modes.", "On a superlattice under 10 Å across the displacements may be off by 5% or more, since it has few of the long waves on which they rest.", "The sums over the modes are given whether or not the crystal survives to each temperature, and leave out anharmonicity and thermal expansion.", "An instability between the calculated wavevectors could be missed, as could a weak one to a uniform strain.", "The Debye temperature is that of a Debye spectrum with the same mean frequency, and can lie far from the usual one, which rests on the sound waves.", "The dispersion's lines are in the reciprocal axes of the conventional cell, and run from Γ up to the wave that doubles the primitive cell. A point with * is interpolated, which is least sure for the lowest branches, and can make a real mode imaginary. At ζ = 0 the longitudinal modes have their shift for that direction. On a superlattice under 10 Å across, a low mode with * can be off by half or more, as one was in our test of HfVGe.", "Wavevectors q are in the reciprocal axes of the conventional cell.", "The vibrations are calculated without spin–orbit coupling, which can shift them with such heavy atoms.", "The remaining notes are on the crystal's structure and ground state.", "The ground state's two gaps alone don't show whether spin–orbit coupling has inverted the bands.", "r²SCAN+rVV10 puts Cu's and Ag's filled d levels too high, so such a compound's gap is typically 0.6 to 1.1 eV too narrow, and can close.", "With spin–orbit coupling a gap in r²SCAN+rVV10 is usually too narrow, unless the bands are inverted, so it needn't be nearer the real one than the gap without."], "caution": "The crystal's structure or ground state is in some doubt; see the notes after the results.", "values": {"has_imaginary_modes": false, "highest_frequency_cm-1": 192, "optical_frequencies_at_gamma_cm-1": [37, 38, 40, 47, 52, 54, 63, 72, 76, 76, 86, 91, 97, 100, 101, 105, 107, 109, 109, 113, 126, 136, 137, 138, 145, 146, 146, 148, 161, 165, 166, 171, 185], "highest_longitudinal_frequency_at_gamma_cm-1": 192, "frequencies_at_zone_boundary_cm-1": {"q = (1/2, 0, 1/2)": [21, 33, 43, 44, 44, 50, 54, 58, 65, 69, 71, 78, 80, 83, 86, 91, 96, 96, 98, 101, 106, 108, 110, 126, 135, 136, 139, 147, 148, 158, 160, 162, 170, 171, 185, 190], "q = (0, 0, 1/2)": [22, 27, 31, 34, 40, 48, 49, 53, 55, 65, 72, 72, 74, 79, 91, 101, 102, 103, 104, 105, 109, 111, 124, 136, 137, 139, 139, 145, 148, 148, 156, 161, 164, 169, 183, 189], "q = (1/2, 0, 0)": [27, 34, 35, 38, 40, 46, 52, 55, 60, 71, 73, 74, 77, 81, 81, 96, 97, 99, 99, 106, 109, 111, 127, 127, 136, 139, 139, 146, 148, 149, 161, 163, 169, 175, 181, 187], "q = (0, 1/2, 1/2)": [46, 46, 52, 52, 57, 57, 63, 63, 72, 72, 77, 77, 79, 79, 87, 87, 100, 100, 113, 113, 122, 122, 126, 126, 138, 138, 141, 141, 149, 149, 154, 154, 163, 163, 176, 176], "q = (1/2, 1/2, 1/2)": [47, 47, 53, 53, 61, 61, 64, 64, 74, 74, 75, 75, 87, 87, 88, 88, 100, 100, 110, 110, 119, 119, 130, 130, 138, 138, 144, 144, 148, 148, 152, 152, 163, 163, 176, 176], "q = (0, 1/2, 0)": [47, 47, 54, 54, 57, 57, 63, 63, 69, 69, 76, 76, 82, 82, 89, 89, 107, 107, 112, 112, 117, 117, 126, 126, 137, 137, 142, 142, 149, 149, 152, 152, 164, 164, 177, 177], "q = (1/2, 1/2, 0)": [47, 47, 52, 52, 59, 59, 67, 67, 73, 73, 81, 81, 84, 84, 88, 88, 102, 102, 106, 106, 112, 112, 129, 129, 140, 140, 142, 142, 149, 149, 152, 152, 164, 164, 177, 177]}, "dispersion_cm-1": {"(ζ, 0, 0)": {"ζ = 0": [0, 0, 0, 37, 39, 40, 47, 52, 54, 63, 73, 76, 77, 86, 91, 97, 100, 101, 105, 107, 109, 113, 125, 136, 137, 137, 138, 145, 147, 148, 156, 165, 166, 169, 185, 187], "ζ = 1/4*": [16, 22, 27, 38, 42, 46, 46, 52, 55, 66, 73, 75, 78, 82, 88, 96, 100, 101, 102, 105, 109, 112, 126, 132, 136, 139, 139, 145, 148, 148, 158, 164, 168, 172, 184, 187], "ζ = 1/2": [27, 34, 35, 38, 40, 46, 52, 55, 60, 71, 73, 74, 77, 81, 81, 96, 97, 99, 99, 106, 109, 111, 127, 127, 136, 139, 139, 146, 148, 149, 161, 163, 169, 175, 181, 187]}, "(0, ζ, 0)": {"ζ = 0": [0, 0, 0, 37, 38, 40, 50, 52, 54, 72, 73, 76, 77, 86, 91, 97, 100, 104, 105, 107, 109, 113, 126, 136, 137, 138, 145, 146, 147, 148, 161, 165, 166, 171, 177, 185], "ζ = 1/4*": [31, 40, 42, 49, 57, 58, 60, 72, 73, 74, 76, 81, 81, 83, 89, 93, 93, 98, 111, 112, 122, 125, 127, 128, 132, 135, 137, 142, 144, 146, 148, 158, 164, 171, 172, 182], "ζ = 1/2": [47, 47, 54, 54, 57, 57, 63, 63, 69, 69, 76, 76, 82, 82, 89, 89, 107, 107, 112, 112, 117, 117, 126, 126, 137, 137, 142, 142, 149, 149, 152, 152, 164, 164, 177, 177]}, "(0, 0, ζ)": {"ζ = 0": [0, 0, 0, 37, 38, 40, 47, 52, 54, 63, 72, 76, 77, 87, 91, 97, 101, 105, 105, 107, 109, 113, 124, 136, 137, 138, 142, 145, 147, 148, 149, 164, 165, 166, 185, 192], "ζ = 1/4*": [16, 16, 33, 35, 37, 39, 48, 53, 53, 64, 71, 74, 75, 84, 94, 98, 102, 104, 105, 105, 109, 110, 124, 136, 137, 138, 140, 145, 147, 148, 154, 162, 165, 167, 184, 191], "ζ = 1/2": [22, 27, 31, 34, 40, 48, 49, 53, 55, 65, 72, 72, 74, 79, 91, 101, 102, 103, 104, 105, 109, 111, 124, 136, 137, 139, 139, 145, 148, 148, 156, 161, 164, 169, 183, 189]}}, "density_of_states": {"bin_width_cm-1": 10, "percent_of_modes": [0, 0, 1, 2, 7, 8, 6, 9, 8, 6, 5, 6, 6, 7, 10, 5, 6, 4, 2, 0]}, "mean_frequency_cm-1": 105, "mean_frequency_by_element_cm-1": {"Ba": 85, "Bi": 75, "Cu": 95, "Se": 125}, "debye_temperature_of_the_mean_frequency_K": 202, "widest_gap_cm-1": 0, "zero_point_energy_meV_per_atom": 19.6, "vibrational_free_energy_meV_per_atom": {"50 K": 18, "100 K": 11, "200 K": -18, "298 K": -59, "600 K": -228, "1000 K": -513}, "vibrational_entropy_J_per_K_mol_atoms": {"50 K": 7.8, "100 K": 19.5, "200 K": 35.0, "298 K": 44.6, "600 K": 61.8, "1000 K": 74.5}, "isochoric_heat_capacity_J_per_K_mol_atoms": {"50 K": 12.8, "100 K": 20.3, "200 K": 23.6, "298 K": 24.3, "600 K": 24.8, "1000 K": 24.9}, "isochoric_specific_heat_at_298_K_J_per_g_K": 0.226, "mean_on_site_force_constant_N_per_m": {"Ba": 65, "Bi": 87, "Cu": 40, "Se": 80}, "rms_displacement_along_one_axis_at_298_K_Å": {"Ba": 0.108, "Bi": 0.109, "Cu": 0.147, "Se": 0.106}, "rms_displacement_along_one_axis_at_0_K_Å": {"Ba": 0.041, "Bi": 0.037, "Cu": 0.058, "Se": 0.045}, "rms_displacement_by_axis_at_298_K_Å": {"Ba": {"a": 0.113, "b": 0.094, "c": 0.112}, "Bi": {"a": 0.111, "b": 0.101, "c": 0.116}, "Cu": {"a": 0.15, "b": 0.152, "c": 0.135}, "Se": {"a": 0.112, "b": 0.098, "c": 0.107}}}, "structure": {"cell": {"a": 8.942, "b": 4.189, "c": 9.164, "beta": 104.28}, "sites": [["Ba", "2e", 0.1844, 0.25, 0.2452], ["Bi", "2e", 0.6685, 0.25, 0.1574], ["Cu", "2e", 0.0721, 0.25, 0.5795], ["Se", "2e", 0.1084, 0.25, 0.8645], ["Se", "2e", 0.5568, 0.25, 0.8248], ["Se", "2e", 0.7912, 0.25, 0.4789]], "relaxed_in": "r²SCAN+rVV10", "starting_structure": "a calculated one from the Alexandria database"}, "ground_state": {"method": "r²SCAN+rVV10", "program": "dft", "energy_above_hull_meV_per_atom": 14, "magnetic_order": "none"}, "notes_on_the_results": {"notes": ["The zone's boundary is listed only where a wave doubles the cell. The softest mode there has 45% of its kinetic energy on Se, 27% on Cu and 27% on Bi.", "The spectrum has no gap wider than 6 cm⁻¹.", "The remaining notes are on the crystal's structure and ground state.", "The crystal lies 14 meV per atom above another structure of this formula, one built by analogy with a form of BaLaCuSe₃, in space group Pnma."]}, "run_times": {"this_property": ["r²SCAN+rVV10 single point, 97 runs: from 14 s (12 atoms, 192 k-points) to 2.8 min (24 atoms, 96 k-points) on 16 vCPUs, summing to 1.8 h.", "r²SCAN DFPT permittivity and Born charges with their ground state (12 atoms, 72 k-points, 275-point k-mesh for the density and further k-points of its own for the field's response): 5.5 min on 16 vCPUs (Intel Xeon).", "phonopy, phonon spectrum and thermal properties from given force constants (12 atoms): 5 s on 4 vCPUs (Intel Xeon).", "phonopy, phonon density of states from given force constants (12 atoms): 3 s on 4 vCPUs (Intel Xeon).", "phonopy, phonon dispersion from given force constants (12 atoms): 1 s on 4 vCPUs (Intel Xeon).", "Together these used 30 vCPU-hours."]}}